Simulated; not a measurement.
{"formula": "BaS6", "space_group": "Pbca", "property": "effective masses", "method": {"name": "r²SCAN+rVV10 without spin–orbit coupling or phonons, as the bare bands' conductivity masses, averaged over each edge's carriers at 300 K", "program": "The DFT code and BoltzTraP2 26.3.1", "known_error": "We have no test on bands as narrow as its holes', whose masses depend strongly on the functional, and whose real carriers often hop as small polarons, while in our tests the electrons' masses of 12 semiconductors were 8% off HSE06's."}, "notes": ["A carrier's mass is the harmonic mean over directions.", "The distance to the next band is the least at one k-point, among the states within 0.1 eV of the edge.", "Coordinates of k are in the reciprocal axes of the conventional cell.", "The remaining notes are on the crystal's structure and ground state.", "The gap in r²SCAN+rVV10 is typically 20 to 30% too narrow, by our tests."], "structure": {"cell": {"a": 7.699, "b": 10.329, "c": 17.651}, "sites": [["Ba", "8c", 0.0083, 0.2069, 0.1287], ["S", "8c", 0.1137, 0.6067, 0.6586], ["S", "8c", 0.1552, 0.118, 0.2932], ["S", "8c", 0.1682, 0.2013, 0.9629], ["S", "8c", 0.1758, 0.0091, 0.59], ["S", "8c", 0.2139, 0.5683, 0.7634], ["S", "8c", 0.2483, 0.0146, 0.9801]], "relaxed_in": "r²SCAN+rVV10", "starting_structure": "a calculated one from the Open Quantum Materials Database"}, "values": {"electron_mass_mₑ": 1.1, "electron_masses_by_direction_mₑ": {"along b": 0.75, "along a": 1.3, "along c": 1.9}, "electron_density_of_states_mass_mₑ": 1.1, "effective_density_of_conduction_states_at_300_K_per_cm3": 3.1e+19, "conduction_bottom_at": "Γ", "distance_to_the_next_conduction_band_eV": 0.0, "hole_mass_mₑ": 3.1, "hole_masses_by_direction_mₑ": {"along b": 2.5, "along c": 3.2, "along a": 3.9}, "hole_density_of_states_mass_mₑ": 5.3, "effective_density_of_valence_states_at_300_K_per_cm3": 3.1e+20, "valence_top_at": "near k = (0.07, 0.33, 0)", "distance_to_the_next_valence_band_eV": 0.0}, "ground_state": {"method": "r²SCAN+rVV10", "program": "dft", "energy_above_hull_meV_per_atom": 92, "magnetic_order": "none"}, "run_times": {"this_property": ["r²SCAN+rVV10 single point with band energies, 7 runs (56 atoms, 8 k-points): from 6 s (bands at 1 k-point) to 4.6 min (bands at 320 k-points) on 16 vCPUs, summing to 11 min.", "BoltzTraP2, band interpolation and Boltzmann transport (56 atoms, 16 bands, 339 irreducible k-points): 7 s on 4 vCPUs (AMD EPYC).", "Together these used 3.0 vCPU-hours."]}}